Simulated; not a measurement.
{"formula": "Ba2SrPt7B2", "space_group": "R-3m", "property": "optical response and colour of a metal", "method": {"name": "r²SCAN", "program": "dft", "known_error": "In our tests on 21 metals, its reflectance near 633 nm missed the measured one by 4 percentage points in the median, but by 19 to 28 in copper, TiN and AuAl₂, and in an earlier test by 38 in VN."}, "notes": ["The spectrum is that of independent particles, without local fields or spin–orbit coupling. The free electrons' damping isn't calculated, but taken as 0.1 eV. The transitions between bands are smeared by 0.1 eV, and their lifetimes, which would smooth peaks and dips, are left out.", "A reflectance is a flat surface's at normal incidence, and the colour is that of its mirror reflection in daylight. They and ε are means over polarisations. The film is free-standing and has that mean ε, and the sunlight is AM1.5G. The sphere is far smaller than the wavelength, and a value for a range is a mean over photon energy.", "The lowest plasmon is taken as the first energy at which ε₁ rises through zero with an ε₂ under 2, or under 5 if that zero is sharp. The strongest peak of energy loss can lie far higher. Over 8 eV ε₁ often grazes zero, so the plasmon can be many eV wide, and another zero could have counted. Its energy hasn't been tested against measurement."], "values": {"unscreened_plasma_energy_of_free_electrons_eV": 2.91, "least_unscreened_plasma_energy_over_polarisations_eV": 2.16, "polarisation_of_plasmon_and_onset": "along c", "lowest_plasmon_eV": 23.4, "interband_onset_eV": null, "reflectance_percent": {"450 nm": 46, "550 nm": 48, "633 nm": 55, "650 nm": 56}, "permittivity_at_633_nm": {"ε1": -3.0, "ε2": 16}, "interband_ε2": {"0.5 eV": 45, "0.75 eV": 41, "1 eV": 46, "1.25 eV": 38, "1.5 eV": 23, "2 eV": 15, "3 eV": 11, "5 eV": 6.6}, "plasmonic_quality_−ε1/ε2_at_633_nm": 0.18, "colour_CIELAB": {"L*": 76, "a*": 3, "b*": 4, "C*": 5}, "sunlight_absorbed_by_an_opaque_piece_percent": 44, "daylight_through_a_10_nm_film_percent": 30, "width_of_hyperbolic_range_eV": 0.0, "absorption_of_a_small_sphere_in_water_um2_per_um3": {"400 to 700 nm": 19, "700 to 1350 nm": 5.0}, "mean_interband_ε2_from_800_to_2500_nm": 39}, "structure": {"cell": {"a": 5.642, "c": 23.687}, "sites": [["Ba", "6c", 0, 0, 0.1432], ["Sr", "3a", 0, 0, 0], ["Pt", "3b", 0, 0, 0.5], ["Pt", "18h", 0.1645, 0.8355, 0.3958], ["B", "6c", 0, 0, 0.3302]], "relaxed_in": "r²SCAN", "starting_structure": "a calculated one from the Open Quantum Materials Database"}, "ground_state": {"method": "r²SCAN", "program": "dft", "energy_above_hull_meV_per_atom": 0, "magnetic_order": "none"}, "notes_on_the_results": {"notes": ["The free electrons' plasma energy is 2.91 eV (2.2 across c and 4.0 along c). The plasmon is given for light polarised along c, where the crystal conducts best. That polarisation's ε₁ first rises through zero at 2.47 eV, but with an ε₂ of 12 that is too damped to count as a plasmon. The lowest zero that is sharp, or has little loss, is the plasmon at 23.40 eV.", "For light polarised along c, the ε₂ of the transitions between bands is already over 1 at 0.3 eV, the lowest energy that is looked at, so no onset is given. A clear window, in which it stays under 1 just above the plasmon, is looked for only where the plasmon lies under 5 eV.", "At 633 nm, depending on the polarisation, it reflects 53% across c and 60% along c, a contrast of 8 points by the unrounded values.", "The absorption of a small sphere of it in water has no strong, clear peak between 0.5 and 5 eV, but rises to 61 μm² per μm³ by 5 eV. The sphere's plasmon needs ε₁ near −3.5 and a small ε₂.", "From 2.84 eV to 5.47 eV, ε₁ is negative for one polarisation and positive for another, and that is the widest of several such stretches. But to count as hyperbolic it has to be larger in size than ε₂ in both, and no such range is 0.05 eV wide. Within that stretch it comes nearest at 5.12 eV, where ε is 0.74 + 6.7i across c and −0.70 + 5.8i along c."]}, "run_times": {"this_property": ["r²SCAN single point with independent-particle optics (12 atoms, 320 k-points, 196 bands, k·p interpolation between the k-points): 2.2 min on 4 vCPUs (AMD EPYC)."]}}